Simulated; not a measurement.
{"subject": "ZnO with Ga on 2.08% of the Zn sites (8.8×10²⁰ cm⁻³)", "series": ["Dopants on 2.08% of the Zn sites of ZnO (8.8×10²⁰ cm⁻³)", "Ga on Zn in ZnO"], "host": {"name": "ZnO", "space_group": "P6_3mc", "conventional_vectors_ang": {"a": [3.235, 0.0, 0.0], "b": [-1.618, 2.802, 0.0], "c": [0.0, 0.0, 5.212]}, "about": "Its lattice was relaxed beforehand in our DFT code, with r²SCAN.", "conduction_edge_at": "Γ", "valence_edge_at": "Γ"}, "cell": {"about": "One neutral dopant in a periodic cell with the undoped lattice, so the dopants form an ordered array, all of them substitutional, with no pairs, clusters or compensating defects. It doesn't show whether so much can be dissolved, or how much of it would be active in a real sample. In particular, one neutral dopant can't form a negative DX centre by taking another's electron.", "formula": "Zn47O48Ga", "nearest_dopants_apart_ang": 10.4, "vectors_ang": [[0.0, 0.0, -10.423], [-9.706, -5.604, 0.0], [-9.706, 5.604, 0.0]]}, "structure": {"method": "r²SCAN in VASP 6.6.1 (our patched build), on a k-mesh of 3×3×3, through Γ, with our own optimiser. PBEsol first relaxed 6 starts with no symmetry in a cell of 72 atoms: the dopant on its site, with its neighbours moved out or in, with a bond broken in either of two ways, and shaken. r²SCAN then relaxed the lowest few there, each with the symmetry that it nearly had, and the best once more with no symmetry and a bond stretched. The lowest, and up to three others that might be lower at this concentration, were then relaxed in this cell. A form with less symmetry is taken only if it's lower by about 0.03 eV. In r²SCAN, a dopant whose valence differs from the replaced atom's began with a moment, and unless one is given lost it, or was lower without it. A hybrid's own relaxation, which wasn't run, might trap a carrier that this leaves free.", "site": "Zn site, beside 4 O", "point_group": "3m", "keeps_the_site's_symmetry": true, "dopant's_move_ang": 0.01, "bonds_ang": ["O 1.873", "O 1.873", "O 1.873", "O 1.878"], "the_replaced_atom's_bonds_ang": ["O 1.971", "O 1.971", "O 1.971", "O 1.978"], "atoms_near_the_dopant_ang": ["Ga 0.000 0.000 0.000", "O -1.537 -0.887 -0.601", "O 0.000 1.774 -0.601", "O 1.537 -0.887 -0.601", "O 0.000 0.000 1.878", "O 0.000 0.000 -3.215", "Zn -1.637 -0.945 2.617", "Zn 0.000 1.891 2.617", "Zn 1.637 -0.945 2.617", "Zn -1.625 -0.938 -2.635", "Zn 0.000 1.877 -2.635", "Zn 1.625 -0.938 -2.635", "Zn -3.256 0.012 -0.001", "Zn 1.618 -2.826 -0.001", "Zn -1.618 -2.826 -0.001", "Zn 1.638 2.814 -0.001", "Zn -1.638 2.814 -0.001", "Zn 3.256 0.012 -0.001", "O 1.614 2.794 1.966", "O 3.227 0.001 1.966", "O -3.227 0.001 1.966", "O 1.612 -2.795 1.966", "O -1.612 -2.795 1.966", "O -1.615 2.794 1.966", "O 0.000 -3.729 -0.644", "O 3.229 1.865 -0.644", "O -3.229 1.865 -0.644"]}, "lattice_strain": {"method": "r²SCAN in VASP 6.6.1 (our patched build): the doped cell's stress, less the undoped cell's and corrected for the plane waves' cutoff and the forces left on its atoms, over the host's stiffness. This is the strain that would free the cell, to first order, averaged over the dopant's orientations. It includes the free carriers' own effect. The bands below are at the undoped lattice, and the gap's further change is the undoped host's under this strain, in r²SCAN.", "known_error": "Against measured lattices, for 17 dopants in Si, Ge, diamond, GaAs, GaSb and two oxides, the median error in the strain over the dopants' density was 0.25 Å³, or 9%, with every sign right, which passed our check. In those oxides, Nb's in SrTiO₃ was 1% too large, and Sn's in In₂O₃ 37% too small. It has no layered host.", "mean_linear_strain_percent": 0.078, "by_axis_percent": {"across c": 0.034, "along c": 0.167}, "linear_strain_over_the_dopants'_density_ang3": 0.89, "gap's_further_change_eV": -0.005}, "bands": {"method": "Each method is a self-consistent run in VASP 6.6.1 (our patched build) on the structure above, with a Gaussian smearing of 0.08 eV and no spin–orbit coupling. Our own script unfolds its orbitals by projecting them on the host's Bloch states. A doped cell's band edge is where most of the weight of the host's edge state has gone, so the dopant's own states may lie in the gap beyond it. Where the dopant splits degenerate states, an edge or valley is the mean of those that fold onto one k-point of the cell. Changes are from the same cell with no dopant, and an edge's own shift is against the mean potential at the cores of the host's atoms beyond the dopant's neighbours. A share on an atom is that of the weight within all the atoms' spheres. Carriers count as free where over half of their orbital (or 35%, if that gives a whole number of them) lies on the host's few states nearest the edge, or nearly all on its nearest dozen, and the edge itself holds some. Two filled orbitals that share one such state evenly count as one. The plane waves reach 430 eV, with the PAW files Ga_d_GW, O_GW and Zn_GW. The undoped host's Fermi surface for that many carriers comes from fine k-meshes of its primitive cell, in the same method, at 0 K, and gives the rigid bands' values. The unfolded band's shift and slope at one pair of k-points then give the values with the dopant, and those with the same carriers in a uniform background in its place. Those points lie away from the array's Bragg planes, on HSE06's surface for the nearest of 0.5, 1, 2 or 3 carriers in the cell. An ordered array also slows an orbital just by mixing in the host's states that it folds nearby, as a random alloy wouldn't. So the slope is divided by that which the same mixture of up to 14 of the nearest would have in the rigid bands. The Fermi level and the edges keep the array's repulsion between those states, except among nearly level ones, whose mean is taken. The optical mass is ne²/ε₀ωp², with ωp unscreened, so a measured plasma edge lies lower by about √ε∞. It has no enhancement by phonons. None of these functionals has the carriers' dynamical screening, which narrows a real doped crystal's gap, and only the hybrid has part of their exchange. The absorption edge is the lowest vertical transition that the carriers don't block, whether or not it's allowed, with no excitons or band tails. The band that holds no carriers is taken to shift as its edge does. The array folds host states near the conduction edge onto each other, and the dopant's self-consistent potential mixes them. The scattering potential is the root-mean-square matrix element between those that first become nearly level, about 1.05 eV from the edge and 0.60 Å⁻¹ apart, times the cell's volume. Where a second band is nearly level at the same wavevector, the mean includes the element with it too, which may be zero by symmetry. In the Born approximation the rate of scattering between them goes as its square. It isn't a mobility, and says nothing of scattering between other states. It's left out where the dopant mixes them strongly with further levels.", "known_error": "The masses missed our check against measured plasma energies: for 10 pairs of host and dopant, HSE06's median error was 32%, and the meta-GGAs' 19 to 34%. In HSE06, Mo in In₂O₃ got no mass, and counts as a miss. P in Ge was within 1%, Sn in In₂O₃ about 10% too light, C in GaAs 45% too heavy, and Nb in SrTiO₃ 65% too light. Two labs' masses for Al in ZnO themselves differ by a factor of 1.8. The rise of the absorption edge, or of the Fermi level over the valence edge, missed our check: for 10 donors in oxides and GaN, HSE06's was always above the measured one, by a median of 0.24 eV, or 82%, and the meta-GGAs' by 0.23 to 0.29 eV. It had the right order in 39 of the 41 pairs of one lab's samples that differ by over 0.05 eV. The gap's narrowing by carriers missed our check: for Si in β-Ga₂O₃ and Zn in GaAs, HSE06 gave only about 12% of that inferred from measurements, and the meta-GGAs about 5%. In our tests on F in ZnO and Al in Si, a cutoff of 620 eV with finer grids moved the meta-GGAs' change of gap, Fermi level and mass by at most 1%. For Al in 54 atoms of Si, a finer k-mesh moved HSE06's by 3%, 1% and under 1%. The array's shape matters. For 147 dopants in two shapes of cell, scaled to one concentration, r²SCAN's change of gap differed by a median of 0.012 eV (28% of it), and for one in ten by over 0.04 eV, or more than its own size. Between two shapes of cell, for 120 donors and acceptors in r²SCAN, the dopant's effect on the Fermi level differed by a median of 0.006 eV (2% of its depth), and for one in ten by over 0.04 eV (9%). Its effect on the mass differed by under 4% of the mass for nine in ten.", "HSE06, a screened hybrid": {"k_mesh": "2×2×2, shifted off Γ", "spin": "It was run without spin.", "outcome": "Each dopant gives 1 free electron to the host's conduction band, or 8.8×10²⁰ cm⁻³.", "undoped_gap_eV": 2.513, "gap_change_eV": -0.129, "conduction_edge": {"shift_eV": -0.158, "weight_kept_percent": 99, "on_the_dopant_percent": 1.8}, "valence_edge": {"shift_eV": -0.03, "weight_kept_percent": 95, "on_the_dopant_percent": 0.1}, "free_electrons": {"with_the_dopant": {"fermi_level_above_the_conduction_edge_eV": 1.034, "fermi_level_above_the_valence_edge_eV": 3.419, "absorption_edge's_rise_eV": 1.022, "optical_mass_in_electron_masses": 0.411, "unscreened_plasma_energy_eV": 1.72}, "undoped_in_a_uniform_background": {"gap_change_eV": -0.105, "fermi_level_above_the_conduction_edge_eV": 1.038, "absorption_edge's_rise_eV": 1.049, "optical_mass_in_electron_masses": 0.411, "unscreened_plasma_energy_eV": 1.72}, "undoped_with_rigid_bands": {"fermi_level_above_the_conduction_edge_eV": 1.011, "absorption_edge's_rise_eV": 1.127, "optical_mass_in_electron_masses": 0.419, "optical_mass_by_axis": {"across c": 0.425, "along c": 0.408}, "unscreened_plasma_energy_eV": 1.7, "states_at_the_fermi_level_per_eV_cm3": 1.7e+21}}, "band_at_the_fermi_surface": {"slope_over_the_undoped_band's": 1.02, "with_only_the_seven_nearest_put_down_to_the_array": 1.02, "with_the_array's_own_slowing": 1.01, "weight_kept_percent": 99, "on_the_dopant_percent": 1.7, "mostly_in_its_shell": "s", "on_the_replaced_atom_when_undoped_percent": 1.0}, "scattering_potential_for_electrons_eV_ang3": 52.0}, "r²SCAN, a meta-GGA": {"k_mesh": "3×3×3, through Γ", "spin": "It was run without spin.", "outcome": "Each dopant gives 1 free electron to the host's conduction band, or 8.8×10²⁰ cm⁻³.", "undoped_gap_eV": 1.232, "gap_change_eV": -0.043, "conduction_edge": {"shift_eV": -0.07, "weight_kept_percent": 99, "on_the_dopant_percent": 1.8}, "valence_edge": {"shift_eV": -0.027, "weight_kept_percent": 94, "on_the_dopant_percent": 0.1}, "free_electrons": {"with_the_dopant": {"fermi_level_above_the_conduction_edge_eV": 1.061, "fermi_level_above_the_valence_edge_eV": 2.25, "absorption_edge's_rise_eV": 1.129, "optical_mass_in_electron_masses": 0.436, "unscreened_plasma_energy_eV": 1.67}, "undoped_in_a_uniform_background": {"gap_change_eV": -0.018, "fermi_level_above_the_conduction_edge_eV": 1.064, "absorption_edge's_rise_eV": 1.157, "optical_mass_in_electron_masses": 0.436, "unscreened_plasma_energy_eV": 1.67}, "undoped_with_rigid_bands": {"fermi_level_above_the_conduction_edge_eV": 1.06, "absorption_edge's_rise_eV": 1.171, "optical_mass_in_electron_masses": 0.437, "optical_mass_by_axis": {"across c": 0.443, "along c": 0.424}, "unscreened_plasma_energy_eV": 1.67, "states_at_the_fermi_level_per_eV_cm3": 1.7e+21}, "rigid_bands'_change_with_spin_orbit_coupling": {"fermi_level's_depth_eV": 0.0, "optical_mass_percent": 0}}, "band_at_the_fermi_surface": {"slope_over_the_undoped_band's": 1.0, "with_only_the_seven_nearest_put_down_to_the_array": 1.0, "with_the_array's_own_slowing": 1.0, "weight_kept_percent": 99, "on_the_dopant_percent": 1.5, "mostly_in_its_shell": "s", "on_the_replaced_atom_when_undoped_percent": 0.9}, "scattering_potential_for_electrons_eV_ang3": 39.0}, "TASK, a meta-GGA made for band gaps": {"k_mesh": "3×3×3, through Γ", "spin": "It was run without spin.", "outcome": "Each dopant gives 1 free electron to the host's conduction band, or 8.8×10²⁰ cm⁻³.", "undoped_gap_eV": 2.066, "gap_change_eV": -0.073, "conduction_edge": {"shift_eV": -0.098, "weight_kept_percent": 99, "on_the_dopant_percent": 2.0}, "valence_edge": {"shift_eV": -0.025, "weight_kept_percent": 94, "on_the_dopant_percent": 0.1}, "free_electrons": {"with_the_dopant": {"fermi_level_above_the_conduction_edge_eV": 0.982, "fermi_level_above_the_valence_edge_eV": 2.975, "absorption_edge's_rise_eV": 1.024, "optical_mass_in_electron_masses": 0.431, "unscreened_plasma_energy_eV": 1.68}, "undoped_in_a_uniform_background": {"gap_change_eV": -0.045, "fermi_level_above_the_conduction_edge_eV": 0.987, "absorption_edge's_rise_eV": 1.056, "optical_mass_in_electron_masses": 0.431, "unscreened_plasma_energy_eV": 1.68}, "undoped_with_rigid_bands": {"fermi_level_above_the_conduction_edge_eV": 0.979, "absorption_edge's_rise_eV": 1.094, "optical_mass_in_electron_masses": 0.432, "optical_mass_by_axis": {"across c": 0.439, "along c": 0.419}, "unscreened_plasma_energy_eV": 1.68, "states_at_the_fermi_level_per_eV_cm3": 1.7e+21}}, "band_at_the_fermi_surface": {"slope_over_the_undoped_band's": 1.0, "with_only_the_seven_nearest_put_down_to_the_array": 1.0, "with_the_array's_own_slowing": 1.0, "weight_kept_percent": 99, "on_the_dopant_percent": 1.9, "mostly_in_its_shell": "s", "on_the_replaced_atom_when_undoped_percent": 1.0}, "scattering_potential_for_electrons_eV_ang3": 49.0}, "LAK, a meta-GGA made for gaps and bonding": {"k_mesh": "3×3×3, through Γ", "spin": "It was run without spin.", "outcome": "Each dopant gives 1 free electron to the host's conduction band, or 8.8×10²⁰ cm⁻³.", "undoped_gap_eV": 1.462, "gap_change_eV": -0.036, "conduction_edge": {"shift_eV": -0.063, "weight_kept_percent": 99, "on_the_dopant_percent": 1.9}, "valence_edge": {"shift_eV": -0.027, "weight_kept_percent": 94, "on_the_dopant_percent": 0.1}, "free_electrons": {"with_the_dopant": {"fermi_level_above_the_conduction_edge_eV": 1.023, "fermi_level_above_the_valence_edge_eV": 2.449, "absorption_edge's_rise_eV": 1.099, "optical_mass_in_electron_masses": 0.437, "unscreened_plasma_energy_eV": 1.67}, "undoped_in_a_uniform_background": {"gap_change_eV": -0.006, "fermi_level_above_the_conduction_edge_eV": 1.026, "absorption_edge's_rise_eV": 1.131, "optical_mass_in_electron_masses": 0.437, "unscreened_plasma_energy_eV": 1.67}, "undoped_with_rigid_bands": {"fermi_level_above_the_conduction_edge_eV": 1.024, "absorption_edge's_rise_eV": 1.136, "optical_mass_in_electron_masses": 0.438, "optical_mass_by_axis": {"across c": 0.443, "along c": 0.427}, "unscreened_plasma_energy_eV": 1.67, "states_at_the_fermi_level_per_eV_cm3": 1.7e+21}}, "band_at_the_fermi_surface": {"slope_over_the_undoped_band's": 1.0, "with_only_the_seven_nearest_put_down_to_the_array": 1.0, "with_the_array's_own_slowing": 0.99, "weight_kept_percent": 99, "on_the_dopant_percent": 1.7, "mostly_in_its_shell": "s", "on_the_replaced_atom_when_undoped_percent": 0.9}, "scattering_potential_for_electrons_eV_ang3": 43.0}, "agreement": "The methods agree on the number of free carriers. At the undoped lattice the gap narrows in HSE06, r²SCAN, TASK and LAK. Against the rigid bands', the optical mass changes by no more than 8% in HSE06, r²SCAN, TASK and LAK."}, "run_times": ["PBEsol relaxation of a doped cell in VASP, 6 runs (72 atoms): 377 to 683 s each on 8 vCPUs (AMD EPYC).", "r²SCAN relaxation of a doped cell in VASP, 4 runs (72 to 96 atoms): 935 to 6,525 s each on 32 vCPUs (AMD EPYC).", "r²SCAN bands of the doped cell in VASP (96 atoms): 836 s on 32 vCPUs (AMD EPYC).", "r²SCAN bands of the undoped cell in VASP (96 atoms): 664 s on 32 vCPUs (AMD EPYC).", "r²SCAN bands of the undoped cell with carriers in a uniform background in VASP (96 atoms): 846 s on 32 vCPUs (AMD EPYC).", "TASK bands of the doped cell in VASP (96 atoms): 1,092 s on 32 vCPUs (AMD EPYC).", "TASK bands of the undoped cell in VASP (96 atoms): 1,267 s on 32 vCPUs (AMD EPYC).", "TASK bands of the undoped cell with carriers in a uniform background in VASP (96 atoms): 1,005 s on 32 vCPUs (AMD EPYC).", "LAK bands of the doped cell in VASP (96 atoms): 816 s on 32 vCPUs (AMD EPYC).", "LAK bands of the undoped cell in VASP (96 atoms): 598 s on 32 vCPUs (AMD EPYC).", "LAK bands of the undoped cell with carriers in a uniform background in VASP (96 atoms): 1,056 s on 32 vCPUs (AMD EPYC).", "HSE06 bands of the doped cell in VASP (96 atoms): 6,502 s on 32 vCPUs (Intel Xeon).", "HSE06 bands of the undoped cell in VASP (96 atoms): 7,174 s on 32 vCPUs (AMD EPYC).", "HSE06 bands of the undoped cell with carriers in a uniform background in VASP (96 atoms): 9,400 s on 32 vCPUs (AMD EPYC).", "r²SCAN stress of the doped cell in VASP (96 atoms): 1,064 s on 32 vCPUs (AMD EPYC).", "r²SCAN stress of the undoped cell in VASP (96 atoms): 1,824 s on 32 vCPUs (AMD EPYC)."]}